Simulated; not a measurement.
{"series": "Exchange of acac in Co(acac)2 with a co-reactant, in the gas", "what_changes": "the co-reactant", "about": "These values are gathered from the members' own records, and the series may have further members that aren't given here. A pair of members is compared in the methods that have both. The methods disagree on it if two put it in opposite orders, each by more than any stated margin, and it's otherwise too close to tell if one is within that margin. Signs are counted likewise. A percentage is null where the mean size is within the margin. Agreement between methods doesn't show that they're right.", "quantities": [{"quantity": "the reaction's enthalpy at 298 K, in kJ/mol", "methods_and_checks": ["Single points, in Gaussian bases, on PBE0-D3(BJ) structures, with shared vibrational and spin–orbit terms. CCSD(T) is in a triple-zeta basis, with MP2's correction to quadruple zeta. A member may never have been made. The check that follows covers only the members that are marked as within it. On 30 measured exchange enthalpies (nearly all the mean, per ligand, of replacing all of a centre's halides, methyls or hydrides with HF or water), ωB97M-V is off by a mean of 5 kJ/mol (11%), and passes the marks that were set beforehand."], "members": [{"member": "H2, which leaves H on the centre and gives H–acac", "ωB97M-V": 178.1, "PBE0-D3(BJ)": 171.3, "r²SCAN-D4": 182.5, "ωB97M(2)": 185.5}, {"member": "HF, which leaves F on the centre and gives H–acac", "ωB97M-V": 79.8, "PBE0-D3(BJ)": 77.6, "r²SCAN-D4": 73.8, "ωB97M(2)": 87.0}, {"member": "NH3, which leaves NH2 on the centre and gives H–acac", "ωB97M-V": 156.1, "PBE0-D3(BJ)": 148.2, "r²SCAN-D4": 149.2, "ωB97M(2)": 159.0}, {"member": "H2O, which leaves OH on the centre and gives H–acac", "ωB97M-V": 121.3, "PBE0-D3(BJ)": 117.8, "r²SCAN-D4": 114.5, "ωB97M(2)": 124.8}], "agreement": {"margin": 4.0, "all methods": {"on_each_member's_sign": {"agree": 4, "disagree": 0}, "on_each_pair's_order": {"agree": 6, "disagree": 0}}, "PBE0-D3(BJ) against ωB97M-V": {"on_each_member's_sign": {"agree": 4, "disagree": 0}, "on_each_pair's_order": {"agree": 6, "disagree": 0}, "mean_difference": -5.1, "mean_absolute_difference_as_percent_of_the_mean_size": 3.8, "mean_absolute_difference_in_changes_between_members_as_percent_of_their_mean_size": 6.2}, "r²SCAN-D4 against ωB97M-V": {"on_each_member's_sign": {"agree": 4, "disagree": 0}, "on_each_pair's_order": {"agree": 6, "disagree": 0}, "mean_difference": -3.82, "mean_absolute_difference_as_percent_of_the_mean_size": 4.5, "mean_absolute_difference_in_changes_between_members_as_percent_of_their_mean_size": 10.5}, "ωB97M(2) against ωB97M-V": {"on_each_member's_sign": {"agree": 4, "disagree": 0}, "on_each_pair's_order": {"agree": 6, "disagree": 0}, "mean_difference": 5.25, "mean_absolute_difference_as_percent_of_the_mean_size": 3.9, "mean_absolute_difference_in_changes_between_members_as_percent_of_their_mean_size": 5.2}}}, {"quantity": "the saddle point's enthalpy over the separate reactants at 298 K, in kJ/mol", "methods_and_checks": ["Single points, in Gaussian bases, on PBE0-D3(BJ) structures, with shared vibrational and spin–orbit terms. CCSD(T) is in a triple-zeta basis, with MP2's correction to quadruple zeta. A member may never have been made. The check that follows covers only the members that are marked as within it. A check on 9 measured activation energies (of β-hydride elimination from alkyls of B, Al and Ga, and of the decay of SiH4, Si2H6 and GeH4) missed its marks, as only 5 gave a saddle in PBE0. With ωB97M-V added for such saddles, 9 of the same cases give one, and ωB97M-V is off by a mean of 10 kJ/mol (6.3%), and most on Si2H6, whose saddle lies under its products. Its changes between like molecules are 83% off, and too few are clear for a verdict. Any complex of the two reactants isn't calculated here. Where a Lewis acid meets a base such as NH3 or H2O, the barrier from their complex can be higher by 100 kJ/mol or more."], "members": [{"member": "H2, which leaves H on the centre and gives H–acac", "note": "In enthalpy the saddle lies below the separate products, so parting those takes more than this barrier. Oxidative addition followed by reductive elimination, a common path on a centre with d electrons to spare, wasn't searched.", "ωB97M-V": 130.7, "PBE0-D3(BJ)": 114.5, "r²SCAN-D4": 114.5, "ωB97M(2)": 132.8}, {"member": "HF, which leaves F on the centre and gives H–acac", "note": "In enthalpy the saddle lies below the separate products, so parting those takes more than this barrier.", "ωB97M-V": 3.1, "PBE0-D3(BJ)": 3.0, "r²SCAN-D4": -1.1, "ωB97M(2)": 11.1}], "agreement": {"margin": 4.0, "all methods": {"on_each_member's_sign": {"agree": 1, "disagree": 0, "too_close_to_tell": 1}, "on_each_pair's_order": {"agree": 1, "disagree": 0}}, "PBE0-D3(BJ) against ωB97M-V": {"on_each_member's_sign": {"agree": 1, "disagree": 0, "too_close_to_tell": 1}, "on_each_pair's_order": {"agree": 1, "disagree": 0}, "mean_difference": -8.15, "mean_absolute_difference_as_percent_of_the_mean_size": 12.2, "mean_absolute_difference_in_changes_between_members_as_percent_of_their_mean_size": 12.6}, "r²SCAN-D4 against ωB97M-V": {"on_each_member's_sign": {"agree": 1, "disagree": 0, "too_close_to_tell": 1}, "on_each_pair's_order": {"agree": 1, "disagree": 0}, "mean_difference": -10.2, "mean_absolute_difference_as_percent_of_the_mean_size": 15.2, "mean_absolute_difference_in_changes_between_members_as_percent_of_their_mean_size": 9.4}, "ωB97M(2) against ωB97M-V": {"on_each_member's_sign": {"agree": 1, "disagree": 0, "too_close_to_tell": 1}, "on_each_pair's_order": {"agree": 1, "disagree": 0}, "mean_difference": 5.05, "mean_absolute_difference_as_percent_of_the_mean_size": 7.5, "mean_absolute_difference_in_changes_between_members_as_percent_of_their_mean_size": 4.6}}}]}